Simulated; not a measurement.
{"formula": "Ca6GaN5", "space_group": "P6_3/mcm", "property": "point defect", "of": {"defect": "C on N's site", "site": ["N", "6g", 0.7036, 0, 0.25]}, "method": {"name": "HSE06 supercell at one k-point, with the atoms held where r²SCAN left them after a search in PBEsol, and corrected for its size", "program": "VASP 6.6.1, with our DFT code for the band gap and the permittivities, and pydefect 0.10.1 for the correction"}, "notes": ["Each charge's spin was chosen at a k-point that splits degenerate levels, and in PBEsol unless another came close there, so a higher one may be the true one. Only the nearest neighbours are listed, so longer bonds may be left out."], "values": {"host_band_gap_eV": 1.63, "stable_charges": [1, 0, -1], "transition_levels": [{"charges": "+1/0", "above_valence_band_eV": 0.38, "below_conduction_band_eV": 1.25}, {"charges": "0/-1", "above_valence_band_eV": 1.43, "below_conduction_band_eV": 0.2}]}, "structure": {"cell": {"a": 6.287, "c": 12.131}, "sites": [["Ca", "12k", 0.4099, 0, 0.1228], ["Ga", "2a", 0, 0, 0.25], ["N", "4d", "1/3", "2/3", 0], ["N", "6g", 0.7036, 0, 0.25]], "relaxed_in": "r²SCAN", "starting_structure": "a calculated one from the Materials Project"}, "ground_state": {"method": "r²SCAN", "program": "our DFT code", "energy_above_hull_meV_per_atom": 0, "magnetic_order": "none"}, "notes_on_the_results": {"notes": ["Charges from +1 to −1 were calculated, in a supercell of 72 atoms whose images lie 10.9 Å apart. There, at one mean-value k-point, away from Γ, VASP relaxed ten defect structures with PBEsol, and then, with r²SCAN, the best at each charge that the defect held. A relaxation stops, often at its first step in the second functional, once it is predicted to gain under 4 meV more in the first or 8 meV in the second, and that gain is counted. One that runs out of steps may have up to 50 meV left. The size correction (after Kumagai and Oba) uses a static permittivity of 13.4 to 14.7 by axis. Of two sites it is on the one that is lowest at a charge of −1, by 0.86 eV in PBEsol. Its other charges were started only there, and on another site its levels may differ.", "VASP then ran HSE06 on three of the defect's structures and on the perfect cell, with the atoms held. Those are the states that were stable in r²SCAN or might become so, and the hybrid hasn't tested any other charge. The valence-band top is the perfect cell's highest level, moved by r²SCAN's step from its k-point to the true top, and the gap of 1.6 eV is HSE06's by our DFT code.", "As the Fermi level rises through the gap, the defect's charge goes from +1 to 0, then −1. (+1/0) lies 0.38 eV above the valence-band top and 1.25 eV below the conduction-band bottom. (0/−1) lies 1.43 eV above the valence-band top and 0.20 eV below the conduction-band bottom.", "Counting from the valence-band top, the study from r²SCAN's energies, in the same gap, has (+1/0) at 0.49 eV; (0/−1) at 1.47 eV.", "At a charge of −1, it has 1 Ga at 1.89 Å and 6 Ca at 2.44 to 2.75 Å, where N had 1 Ga at 1.86 Å and 6 Ca at 2.41 to 2.77 Å. At a charge of 0, with one unpaired electron and 69% of the atoms' spin on one C, it has 1 Ga at 1.91 Å and 6 Ca at 2.52 to 2.81 Å, where N had 1 Ga at 1.86 Å and 6 Ca at 2.41 to 2.77 Å. At a charge of +1, with two unpaired electrons and 60% of the atoms' spin on one C, it has 1 Ga at 1.96 Å and 6 Ca at 2.55 to 2.84 Å, where N had 1 Ga at 1.86 Å and 6 Ca at 2.41 to 2.77 Å.", "The remaining notes are on the crystal's structure and ground state.", "At its size, the gap in r²SCAN is typically 20 to 40% too narrow, by our tests, and can be under half the real one."], "on_the_method": {"known_error": "Only two deep acceptors' levels were checked, which were 0.06 and 0.13 eV deeper than measured."}}, "run_times": {"this_property": ["Our DFT code, r²SCAN single point (24 atoms, 32 k-points): 11 s on 4 vCPUs (AMD EPYC).", "Our DFT code, HSE06 single point with band energies (24 atoms, 75 k-points, bands at 1 k-point): 2.5 min on 16 vCPUs (AMD EPYC).", "Our DFT code, r²SCAN single point with band energies (24 atoms, 75 k-points, bands at 4 k-points): 15 s on 4 vCPUs (AMD EPYC).", "Our DFT code, r²SCAN DFPT Γ-point phonons, permittivity and Born charges with their ground state (24 atoms, 75 k-points, further k-points of its own for the field's response): 82 s on 16 vCPUs (AMD EPYC).", "pydefect, finite-size charge corrections, 12 runs: 2 to 3 s each on 4 vCPUs (AMD EPYC), summing to 25 s.", "Its runs, timed or not, include those on the perfect crystal, and the semilocal search for the defect's structures."]}}